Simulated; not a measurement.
{"series": "The residual resistivity of Mo (bcc) with P on sites of Mo", "what_changes": "their number", "about": "These values are gathered from the members' own records, and the series may have further members that aren't given here. A pair of members is compared in the methods that have both. The methods disagree on it if two put it in opposite orders, each by more than any stated margin, and it's otherwise too close to tell if one is within that margin. Signs are counted likewise. A percentage is null where the mean size is within the margin. Agreement between methods doesn't show that they're right.", "quantities": [{"quantity": "the residual resistivity, in µΩ·cm", "methods_and_checks": ["The Kubo–Greenwood formula on plane-wave DFT in VASP, with our own extrapolation from an added scattering rate η to none, in three random supercells of about 200 sites, with their atoms at rest after relaxations by a learned potential and then PBEsol. The cells' scatter leaves a value unsure by several per cent or more, in all the methods alike, so close members' order is unsure. We didn't calculate whether a crystal would hold so much disorder. We compared about 680 of our results with about 3 defects for each 100 sites, in PBEsol, with the dilute limit by another method and program, which they needn't match exactly. In hosts with ample carriers, about 530 defects with no spin gave a median of 0.99 times that limit, with four fifths between 0.78 and 1.22 times, and all between 0.3 and 2.5. Another 70 weak scatterers, whose limit is under 5 µΩ·cm, gave 0.8 to 2.3 times, and 34 that were run with spin 0.2 to 1.9. In semimetals and other hosts with few carriers, 46 gave 0.1 to 3.3 times. That leaves out the cases that we call unresolved and ten whose guests lay in another place, and no larger amount was compared. The functionals share these errors, so their spread is no bound on them. This method narrowly passed its lab check on crystals. r²SCAN (or PBEsol, for three with moments) was off by a factor of 1.32 on average, where our limit for passing is 1.35, against the measured residual resistivities of 21 crystals with 2 to 26% of vacancies or solutes. It gave 0.6 to 1.3 times the measured value, but 3.5 times for one nitride whose perfect crystal is unstable. It put in the right order all ten pairs that differ only in amount, and whose measured values differ by over 20%. None had interstitials or exchanged atoms, and none was of NiAl, TiN, Ru, Mo, Rh or Ir."], "members": [{"member": "3.0 for each 100 of all its sites", "r²SCAN": 23.7, "PBEsol": 22.8, "LDA": 22.5}, {"member": "6.0 for each 100 of all its sites", "r²SCAN": 45.1, "PBEsol": 44.1, "LDA": 43.8}, {"member": "12.0 for each 100 of all its sites", "r²SCAN": 87.6, "PBEsol": 83.4, "LDA": 82.3}], "agreement": {"margin": 2.0, "all methods": {"on_each_member's_sign": {"agree": 3, "disagree": 0}, "on_each_pair's_order": {"agree": 3, "disagree": 0}}, "PBEsol against r²SCAN": {"on_each_member's_sign": {"agree": 3, "disagree": 0}, "on_each_pair's_order": {"agree": 3, "disagree": 0}, "mean_difference": -2.03, "mean_absolute_difference_as_percent_of_the_mean_size": 3.9, "mean_absolute_difference_in_changes_between_members_as_percent_of_their_mean_size": 5.2}, "LDA against r²SCAN": {"on_each_member's_sign": {"agree": 3, "disagree": 0}, "on_each_pair's_order": {"agree": 3, "disagree": 0}, "mean_difference": -2.6, "mean_absolute_difference_as_percent_of_the_mean_size": 5.0, "mean_absolute_difference_in_changes_between_members_as_percent_of_their_mean_size": 6.4}}}]}